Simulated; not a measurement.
{"formula": "MnRhPtCu", "space_group": "Pmmm", "property": "magnetocrystalline anisotropy and orbital moments", "method": {"name": "r²SCAN with spin–orbit coupling, in the projected form, by second variation, summed by tetrahedra", "program": "dft", "known_error": "On 20 ferromagnetic metals in our tests, given their measured structures and orders, it had the measured easy direction for 16 and the anisotropy constant within a factor of two for 10, but another order can reverse its sign. r²SCAN has no unique form for spins that can tilt. On 60 random magnets with small cells, in the DFT code but with smearing, older PAW data and coarser k-meshes, the spin–orbit part in its multicollinear form, which we trust less, differed from the projected form's by a median of 21%, and had the other sign for 6. In the projected form, second variation came within 10% of self-consistent runs for 56 of the 58 of those that had both."}, "notes": ["With so heavy an element, second variation can be a third off a self-consistent result.", "The anisotropy is for 0 K, and includes the dipolar energy. We haven't tested the orbital moments against measurements.", "The remaining notes are on the crystal's structure and ground state.", "r²SCAN can give a metal moments that are too large, or that the real one lacks, and can choose the wrong order."], "values": {"anisotropy_constant_MJ_per_m3": 1.31, "anisotropy_energy_meV_per_magnetic_atom": 0.45, "easy_axis": "c", "hard_axis": "b", "direction_is_clear_of_the_k_point_error": true, "orbital_moments_μB": {"spins along c": {"Mn": 0.03}, "spins along a": {"Mn": 0.027}}}, "structure": {"cell": {"a": 3.596, "b": 3.851, "c": 3.945}, "sites": [["Mn", "1a", 0, 0, 0], ["Rh", "1f", 0.5, 0.5, 0], ["Pt", "1d", 0.5, 0, 0.5], ["Cu", "1g", 0, 0.5, 0.5]], "relaxed_in": "r²SCAN", "starting_structure": "a calculated one from the Alexandria database"}, "ground_state": {"method": "r²SCAN", "program": "dft", "energy_above_hull_meV_per_atom": 55, "magnetic_order": "antiferromagnetic"}, "notes_on_the_results": {"notes": ["In the calculated order, spins are opposed in all of the Mn–Mn pairs at 3.60 Å and in all at 3.85 Å. The real crystal's pattern can be another.", "Spin–orbit coupling is added to the collinear state by second variation. In r²SCAN the spin moments within atomic spheres are Mn ±3.87 μB.", "The easiest direction is c. Spins along a cost 0.45 meV per magnetic atom more, and along b, the hardest, 0.81. The barrier between the first two is K = 1.31 MJ/m³, to within about 0.06 from the k-points and how they are summed.", "In meV per magnetic atom, the energy along a less that along c is made of +0.41 from spin–orbit coupling in second variation with smearing, −0.02 from removing the smearing and +0.06 from the dipolar fields between the atoms (without a sample's shape). Half the change in each element's spin–orbit energy is Mn +0.19, Rh +0.13, Pt +0.07, Cu +0.03. That splits what two elements cause together equally between them, and would add up to the first part if second order were exact.", "Orbital moments are means over a site's atoms, projected on orthogonalised (Löwdin) atomic orbitals, in second variation, and positive where parallel to the atom's spin.", "The dipolar part is summed over the spin density of the run without spin–orbit coupling. It leaves out each atom's field on itself, taking an atom to be all the points that lie nearest to it. With touching spheres as the atoms, it would be +0.058 meV per magnetic atom, in place of +0.057.", "In its projected form, r²SCAN sees the spin density only along the direction that is being tested, so a tilt of the spins away from that direction has no exchange field.", "The finest k-mesh has 11,664 points. The directions' energies are summed on it by tetrahedra, which have no smearing but converge more slowly with the k-mesh. The density, the spin and orbital moments and the elements' shares have a Gaussian smearing of 0.1 eV. The PAW data and the cutoff, of 627 eV, are the defaults of the DFT code."]}, "run_times": {"this_property": ["r²SCAN single point (8 atoms, 432 k-points, spin-polarised): 84 s on 4 vCPUs (Intel Xeon).", "NumPy and SciPy, dipolar sum over the spin density: 10 s on 4 vCPUs (Intel Xeon).", "r²SCAN single point with force-theorem magnetic anisotropy, continued from the converged state, 2 runs (8 atoms, 432 k-points, spin-polarised): 16 min (3,456-point k-mesh for the non-self-consistent bands) and 35 min (11,664-point k-mesh for the non-self-consistent bands) on 4 vCPUs (Intel Xeon).", "Together these used 3.5 vCPU-hours."]}}